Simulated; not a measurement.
{"material": "Sb(0001) on PtCoO₂(01−12) (delafossite structure)", "family": "metal films on ceramics with which they would react", "design": {"metal": "Sb(0001)", "substrate": "PtCoO2(01-12)"}, "interface": "Sb(0001) on PtCoO₂(01−12) (delafossite structure)", "metal_structure": "α-arsenic", "model": "A clean film on a clean face, at 0 K. It is strained to a common cell with at least six of its atoms to a layer, and never to a smaller one or a multiple of that, even where the two lattices match, so it usually meets the face at many different sites. The work of adhesion is the work to part them, or twice the metal's surface energy if that is less. The contact angle follows from it by the Young–Dupré equation.", "method": "r²SCAN+rVV10 with PAW at 450 eV, in the DFT code. The learned potential PET-MAD searched for the face's reconstruction and the film's placing, and DFT relaxed the lowest that it found, with the ceramic's lower half held and the film's outer layers rigid. There is no dipole correction. Each material's crystal and surface energy, and an insulator's band edges, were calculated once beforehand, and aren't among this design's timed runs.", "check_against_measurements": {"summary": "This method failed its check. On 45 pairs that would react, changes in the work of adhesion were 1.3 J/m² from those of liquid drops, mostly read at second hand, where 0.45 was allowed and predicting none gives 0.94. Under half of the large changes had the right sign. The drops' works were divided by 0.78, for temperature. A real drop lies on the products of its reaction, while this film lies on the unreacted crystal. The angle was not scored, and the height and any barrier are unchecked.", "properties": {}}, "known_limit": "The work to part is the strained film's, while the metal's surface energy is the unstrained one. The contact angle, the cap on the work of adhesion and any interface energy therefore mix the two, and may be biased where the strain changes the film's area by over 5%, as it does in this cell. The size of that bias wasn't calculated. There is no Hubbard U, and no spin unless the metal is a magnet, so the oxide's metal ions at the cut face may be poorly described.", "work_of_adhesion_J_per_m2": 0.6, "work_to_part_J_per_m2": 0.87, "work_to_part_before_sides_relax_J_per_m2": 1.08, "work_to_part_by_PET_MAD_J_per_m2": 0.55, "given_back_as_sides_relax_J_per_m2": {"film": 0.11, "ceramic": 0.1}, "contact_angle_degrees": 0, "metal_surface_energy_J_per_m2": 0.3, "ceramic_surface_energy_mean_of_both_faces_J_per_m2": 1.89, "first_layer_above_highest_ceramic_atom_angstrom": 1.94, "first_layer_to_nearest_ceramic_atom": {"Sb–O": {"least_angstrom": 2.38, "mean_angstrom": 2.76, "film_atoms": 8, "film_atoms_near_the_least": 3, "near_means_within_angstrom": 0.35}, "Sb–Co": {"least_angstrom": 2.63, "mean_angstrom": 3.1, "film_atoms": 8, "film_atoms_near_the_least": 5, "near_means_within_angstrom": 0.35}, "Sb–Pt": {"least_angstrom": 2.68, "mean_angstrom": 3.22, "film_atoms": 8, "film_atoms_near_the_least": 5, "near_means_within_angstrom": 0.35}}, "in_the_top_angstrom_of_a_cell_of_the_bare_face": "1 O, 1 Co and 1 Pt", "area_angstrom2": 120.8, "film_principal_strains": [-0.0077, -0.0617], "angle_as_laid_between_film_shortest_in_plane_bond_and_face_shortest_repeat_degrees": 10.3, "k_mesh": [3, 2, 1], "crystals": ["PtCoO₂ is indexed in R-3m, with a = 2.811 Å, c = 17.763 Å, as DFT relaxed it. It started from the Materials Project's entry mp-19210, which PET-MAD relaxed first.", "Sb is indexed in R-3m, with a = 4.328 Å, c = 11.344 Å, as DFT relaxed it. It started from the Crystallography Open Database's entry 9009655, which PET-MAD relaxed first."], "structure_relaxed_by_PET_MAD": {"cell_angstrom": [[-5.623, 6.14, 0.0], [-8.434, -12.279, 0.0], [0.0, 0.0, 30.565]], "elements": ["O", "O", "O", "O", "O", "O", "O", "Co", "Co", "Co", "Co", "Co", "Co", "Co", "Pt", "Pt", "Pt", "Pt", "Pt", "Pt", "Pt", "O", "O", "O", "O", "O", "O", "O", "O", "O", "O", "O", "O", "O", "O", "Co", "Co", "Co", "Co", "Co", "Co", "Co", "Pt", "Pt", "Pt", "Pt", "Pt", "Pt", "Pt", "O", "O", "O", "O", "O", "O", "O", "O", "O", "O", "O", "O", "O", "O", "Co", "Co", "Co", "Co", "Co", "Co", "Co", "Pt", "Pt", "Pt", "Pt", "Pt", "Pt", "Pt", "O", "O", "O", "O", "O", "O", "O", "O", "O", "O", "O", "O", "O", "O", "Co", "Co", "Co", "Co", "Co", "Co", "Co", "Pt", "Pt", "Pt", "Pt", "Pt", "Pt", "Pt", "O", "O", "O", "O", "O", "O", "O", "Sb", "Sb", "Sb", "Sb", "Sb", "Sb", "Sb", "Sb", "Sb", "Sb", "Sb", "Sb", "Sb", "Sb", "Sb", "Sb", "Sb", "Sb", "Sb", "Sb", "Sb", "Sb", "Sb", "Sb", "Sb", "Sb", "Sb", "Sb", "Sb", "Sb", "Sb", "Sb", "Sb", "Sb", "Sb", "Sb", "Sb", "Sb", "Sb", "Sb", "Sb", "Sb", "Sb", "Sb", "Sb", "Sb", "Sb", "Sb"], "positions_angstrom": [[-11.246, -2.952, 5.5], [-8.435, -2.952, 5.5], [-2.812, -2.952, 5.5], [-5.624, -2.952, 5.5], [-5.624, 3.188, 5.5], [-11.246, -9.092, 5.5], [-8.435, -9.092, 5.5], [-9.841, -1.882, 6.016], [-7.029, -1.882, 6.016], [-1.407, -1.882, 6.016], [-4.218, -1.882, 6.016], [-4.218, 4.258, 6.016], [-9.841, -8.022, 6.016], [-7.029, -8.022, 6.016], [-11.246, -4.828, 6.072], [-8.435, -4.828, 6.072], [-8.435, 1.312, 6.072], [-5.624, -4.828, 6.072], [-5.624, 1.312, 6.072], [-2.812, 1.312, 6.072], [-8.435, -10.968, 6.072], [-5.623, -6.8, 6.495], [-8.435, -0.66, 6.495], [-2.812, -0.66, 6.495], [-5.623, -0.66, 6.495], [-5.623, 5.479, 6.495], [-11.246, -6.8, 6.495], [-8.435, -6.8, 6.495], [-9.84, -2.287, 7.828], [-7.028, -2.287, 7.828], [-7.028, 3.852, 7.828], [-4.217, -2.287, 7.828], [-4.217, 3.852, 7.828], [-9.84, -8.427, 7.828], [-7.028, -8.427, 7.828], [-5.623, -7.276, 8.325], [-8.434, -1.136, 8.325], [-2.811, -1.136, 8.325], [-5.623, -1.136, 8.325], [-5.623, 5.004, 8.325], [-11.245, -7.276, 8.325], [-8.434, -7.276, 8.325], [-9.839, -4.207, 8.358], [-7.028, -4.207, 8.358], [-7.028, 1.933, 8.358], [-4.217, -4.207, 8.358], [-4.217, 1.933, 8.358], [-9.839, -10.346, 8.358], [-12.651, -4.207, 8.358], [-9.84, -6.131, 8.867], [-7.028, -6.131, 8.867], [-7.028, 0.008, 8.867], [-4.217, -6.131, 8.867], [-4.217, 0.008, 8.867], [-1.406, 0.008, 8.867], [-12.651, -6.131, 8.867], [-5.621, -7.779, 10.148], [-8.424, -1.639, 10.15], [-2.809, -1.641, 10.155], [-5.618, -1.641, 10.16], [-5.621, 4.5, 10.17], [-11.251, -7.774, 10.164], [-8.441, -7.774, 10.152], [-9.829, -0.502, 10.674], [-7.02, -0.508, 10.712], [-1.404, -0.503, 10.703], [-4.221, -0.508, 10.706], [-12.656, -6.635, 10.716], [-9.846, -6.629, 10.701], [-7.033, -6.639, 10.68], [-11.244, -3.572, 10.666], [-8.425, -3.574, 10.663], [-2.799, -3.581, 10.651], [-5.616, -3.571, 10.664], [-5.618, 2.569, 10.704], [-2.824, 2.573, 10.671], [-8.44, -9.715, 10.649], [-11.252, -5.492, 11.222], [-8.434, -5.488, 11.224], [-8.419, 0.64, 11.217], [-5.62, -5.499, 11.182], [-5.622, 0.636, 11.254], [-2.818, 0.642, 11.201], [-8.435, -11.635, 11.223], [-9.829, -1.016, 12.473], [-7.02, -1.036, 12.567], [-1.411, -0.998, 12.556], [-4.212, -1.021, 12.556], [-12.664, -7.102, 12.583], [-9.863, -7.105, 12.535], [-7.016, -7.156, 12.485], [-11.25, -5.908, 13.083], [-8.426, -6.016, 13.07], [-8.445, 0.14, 13.061], [-5.595, -5.993, 12.988], [-5.622, 0.148, 13.105], [-2.829, 0.201, 13.008], [-8.464, -12.065, 13.083], [-9.805, -2.942, 13.0], [-7.004, -2.992, 13.021], [-7.023, 3.164, 13.018], [-4.218, -2.986, 13.011], [-4.223, 3.201, 13.045], [-9.86, -9.05, 12.988], [-7.014, -9.096, 12.982], [-9.794, -4.825, 13.593], [-6.992, -4.94, 13.559], [-7.048, 1.243, 13.593], [-4.239, -4.891, 13.535], [-4.202, 1.272, 13.577], [-1.467, 1.34, 13.521], [-12.673, -4.822, 13.593], [-10.964, -5.238, 15.745], [-13.828, -1.842, 15.171], [-14.949, -5.823, 15.744], [-16.621, -9.36, 15.478], [-17.798, -13.482, 15.426], [-18.001, -2.664, 15.683], [-19.478, -6.468, 15.74], [-20.831, -10.098, 15.669], [-12.799, -6.572, 17.494], [-15.501, -3.326, 17.037], [-17.071, -7.151, 17.242], [-18.434, -11.08, 17.036], [-11.502, -2.63, 16.854], [-14.339, -10.23, 17.176], [-21.339, -7.877, 17.403], [-14.171, 0.431, 17.214], [-9.14, -3.258, 19.773], [-11.951, -0.188, 19.773], [-13.357, -4.025, 19.773], [-14.763, -7.862, 19.773], [-16.168, -11.7, 19.773], [-16.168, -0.955, 19.773], [-17.574, -4.793, 19.773], [-18.98, -8.63, 19.773], [-11.014, -4.793, 21.283], [-13.826, -1.723, 21.283], [-15.231, -5.56, 21.283], [-16.637, -9.397, 21.283], [-18.042, -13.234, 21.283], [-18.042, -2.49, 21.283], [-19.448, -6.328, 21.283], [-20.854, -10.165, 21.283], [-12.888, -6.328, 23.554], [-15.7, -3.258, 23.554], [-17.105, -7.095, 23.554], [-18.511, -10.932, 23.554], [-11.483, -2.49, 23.554], [-14.294, -10.165, 23.554], [-21.322, -7.862, 23.554], [-14.294, 0.58, 23.554], [-9.14, -3.258, 25.065], [-11.951, -0.188, 25.065], [-13.357, -4.025, 25.065], [-14.763, -7.862, 25.065], [-16.168, -11.7, 25.065], [-16.168, -0.955, 25.065], [-17.574, -4.793, 25.065], [-18.98, -8.63, 25.065]]}, "structure_relaxed_by_DFT": {"cell_angstrom": [[-5.623, 6.14, 0.0], [-8.434, -12.279, 0.0], [0.0, 0.0, 30.565]], "elements": ["O", "O", "O", "O", "O", "O", "O", "Co", "Co", "Co", "Co", "Co", "Co", "Co", "Pt", "Pt", "Pt", "Pt", "Pt", "Pt", "Pt", "O", "O", "O", "O", "O", "O", "O", "O", "O", "O", "O", "O", "O", "O", "Co", "Co", "Co", "Co", "Co", "Co", "Co", "Pt", "Pt", "Pt", "Pt", "Pt", "Pt", "Pt", "O", "O", "O", "O", "O", "O", "O", "O", "O", "O", "O", "O", "O", "O", "Co", "Co", "Co", "Co", "Co", "Co", "Co", "Pt", "Pt", "Pt", "Pt", "Pt", "Pt", "Pt", "O", "O", "O", "O", "O", "O", "O", "O", "O", "O", "O", "O", "O", "O", "Co", "Co", "Co", "Co", "Co", "Co", "Co", "Pt", "Pt", "Pt", "Pt", "Pt", "Pt", "Pt", "O", "O", "O", "O", "O", "O", "O", "Sb", "Sb", "Sb", "Sb", "Sb", "Sb", "Sb", "Sb", "Sb", "Sb", "Sb", "Sb", "Sb", "Sb", "Sb", "Sb", "Sb", "Sb", "Sb", "Sb", "Sb", "Sb", "Sb", "Sb", "Sb", "Sb", "Sb", "Sb", "Sb", "Sb", "Sb", "Sb", "Sb", "Sb", "Sb", "Sb", "Sb", "Sb", "Sb", "Sb", "Sb", "Sb", "Sb", "Sb", "Sb", "Sb", "Sb", "Sb"], "positions_angstrom": [[-11.246, -2.952, 5.5], [-8.435, -2.952, 5.5], [-2.812, -2.952, 5.5], [-5.624, -2.952, 5.5], [-5.624, 3.188, 5.5], [-11.246, -9.092, 5.5], [-8.435, -9.092, 5.5], [-9.841, -1.882, 6.016], [-7.029, -1.882, 6.016], [-1.407, -1.882, 6.016], [-4.218, -1.882, 6.016], [-4.218, 4.258, 6.016], [-9.841, -8.022, 6.016], [-7.029, -8.022, 6.016], [-11.246, -4.828, 6.072], [-8.435, -4.828, 6.072], [-8.435, 1.312, 6.072], [-5.624, -4.828, 6.072], [-5.624, 1.312, 6.072], [-2.812, 1.312, 6.072], [-8.435, -10.968, 6.072], [-5.623, -6.8, 6.495], [-8.435, -0.66, 6.495], [-2.812, -0.66, 6.495], [-5.623, -0.66, 6.495], [-5.623, 5.479, 6.495], [-11.246, -6.8, 6.495], [-8.435, -6.8, 6.495], [-9.84, -2.287, 7.828], [-7.028, -2.287, 7.828], [-7.028, 3.852, 7.828], [-4.217, -2.287, 7.828], [-4.217, 3.852, 7.828], [-9.84, -8.427, 7.828], [-7.028, -8.427, 7.828], [-5.623, -7.276, 8.325], [-8.434, -1.136, 8.325], [-2.811, -1.136, 8.325], [-5.623, -1.136, 8.325], [-5.623, 5.004, 8.325], [-11.245, -7.276, 8.325], [-8.434, -7.276, 8.325], [-9.839, -4.207, 8.358], [-7.028, -4.207, 8.358], [-7.028, 1.933, 8.358], [-4.217, -4.207, 8.358], [-4.217, 1.933, 8.358], [-9.839, -10.346, 8.358], [-12.651, -4.207, 8.358], [-9.84, -6.131, 8.867], [-7.028, -6.131, 8.867], [-7.028, 0.008, 8.867], [-4.217, -6.131, 8.867], [-4.217, 0.008, 8.867], [-1.406, 0.008, 8.867], [-12.651, -6.131, 8.867], [-5.62, -7.784, 10.152], [-8.425, -1.642, 10.159], [-2.814, -1.644, 10.162], [-5.623, -1.642, 10.168], [-5.622, 4.502, 10.175], [-11.256, -7.774, 10.172], [-8.444, -7.779, 10.159], [-9.83, -0.498, 10.676], [-7.023, -0.502, 10.716], [-1.406, -0.498, 10.706], [-4.227, -0.503, 10.71], [-12.659, -6.624, 10.724], [-9.852, -6.622, 10.707], [-7.033, -6.636, 10.679], [-11.243, -3.572, 10.686], [-8.43, -3.57, 10.676], [-2.802, -3.578, 10.669], [-5.622, -3.566, 10.683], [-5.62, 2.57, 10.705], [-2.828, 2.577, 10.689], [-8.442, -9.714, 10.666], [-11.255, -5.481, 11.236], [-8.435, -5.483, 11.211], [-8.423, 0.648, 11.214], [-5.62, -5.494, 11.18], [-5.626, 0.648, 11.255], [-2.823, 0.647, 11.2], [-8.442, -11.623, 11.228], [-9.834, -1.0, 12.462], [-7.025, -1.023, 12.553], [-1.422, -0.986, 12.534], [-4.227, -1.005, 12.543], [-12.671, -7.092, 12.576], [-9.872, -7.094, 12.526], [-7.017, -7.145, 12.464], [-11.256, -5.919, 13.127], [-8.428, -6.006, 13.065], [-8.452, 0.15, 13.064], [-5.604, -5.98, 12.986], [-5.63, 0.152, 13.128], [-2.845, 0.216, 13.004], [-8.476, -12.07, 13.109], [-9.816, -2.928, 12.992], [-7.014, -2.99, 13.008], [-7.04, 3.175, 12.999], [-4.218, -2.978, 13.007], [-4.24, 3.211, 13.023], [-9.866, -9.041, 12.977], [-7.022, -9.093, 12.96], [-9.779, -4.815, 13.594], [-7.001, -4.937, 13.537], [-7.058, 1.255, 13.6], [-4.244, -4.886, 13.536], [-4.21, 1.287, 13.571], [-1.487, 1.349, 13.511], [-12.686, -4.812, 13.608], [-10.929, -5.276, 15.706], [-13.822, -1.807, 15.102], [-14.894, -5.871, 15.671], [-16.652, -9.376, 15.458], [-17.761, -13.452, 15.407], [-17.964, -2.627, 15.661], [-19.498, -6.457, 15.712], [-20.786, -10.075, 15.674], [-12.783, -6.553, 17.49], [-15.45, -3.363, 16.939], [-17.081, -7.122, 17.147], [-18.437, -11.089, 17.073], [-11.472, -2.655, 16.736], [-14.331, -10.205, 17.138], [-21.332, -7.882, 17.4], [-14.128, 0.444, 17.178], [-9.138, -3.252, 19.726], [-11.95, -0.182, 19.726], [-13.355, -4.019, 19.726], [-14.761, -7.856, 19.726], [-16.167, -11.693, 19.726], [-16.167, -0.949, 19.726], [-17.572, -4.786, 19.726], [-18.978, -8.624, 19.726], [-11.013, -4.786, 21.236], [-13.824, -1.717, 21.236], [-15.23, -5.554, 21.236], [-16.635, -9.391, 21.236], [-18.041, -13.228, 21.236], [-18.041, -2.484, 21.236], [-19.447, -6.321, 21.236], [-20.852, -10.158, 21.236], [-12.887, -6.321, 23.508], [-15.698, -3.251, 23.508], [-17.104, -7.089, 23.508], [-18.51, -10.926, 23.508], [-11.481, -2.484, 23.508], [-14.292, -10.158, 23.508], [-21.321, -7.856, 23.508], [-14.292, 0.586, 23.508], [-9.138, -3.252, 25.018], [-11.95, -0.182, 25.018], [-13.355, -4.019, 25.018], [-14.761, -7.856, 25.018], [-16.167, -11.693, 25.018], [-16.167, -0.949, 25.018], [-17.572, -4.786, 25.018], [-18.978, -8.624, 25.018]]}, "work_of_adhesion_is_capped": "The calculated work to part is larger than the metal's own work of cohesion, so the work of adhesion is the latter. The work to part is the interface's, and a margin of under about 0.1 J/m² doesn't settle which would break first.", "notes_on_the_results": {"warnings": ["By PET-MAD's energies of known phases, these two would react, by 0.24 eV an atom. This is their contact before any new phase has grown."]}, "run_times": ["search of a film's placings with PET-MAD (160 atoms): 85 s on 16 vCPUs (AMD EPYC).", "r²SCAN+rVV10 relaxation of a slab, 5 runs (48 to 160 atoms): 74 to 854 s each on 16 vCPUs (AMD EPYC, Intel Xeon)."]}